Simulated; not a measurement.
{"formula": "Ba3Mo2O9", "space_group": "R-3c", "property": "Seebeck coefficient against doping and temperature", "of": {"carriers": "electrons"}, "method": {"name": "Boltzmann equation at a constant relaxation time, on r²SCAN's bands with spin–orbit coupling", "program": "The DFT code and BoltzTraP2 26.3.1", "known_error": "In our only tests with gaps over 1 eV in r²SCAN, on three oxides and TiCoSb, whose gaps reach 2.2 eV, it fell short of all 14 measured coefficients, typically by a third."}, "notes": ["BoltzTraP2 interpolated the bands from 38 k-points that symmetry leaves distinct, and misses further points near the edges by about 2 meV.", "Each mass is that of one parabolic band with as many electrons and the same conductivity or Seebeck coefficient.", "The values without an axis are for grains of all orientations side by side.", "While one sign of carrier conducts, the coefficient depends on how the relaxation time changes with energy, and not on its length. The second set of values has scattering in proportion to the density of states, which in doped crystals missed measurements by more, nearly always falling short, and sometimes had the wrong sign.", "Doping only moves the Fermi level in the static crystal's bands, which is crude at 10²¹ per cm³. Phonon drag and polarons are left out, and whether the crystal can be so doped or so heated isn't calculated.", "The remaining notes are on the crystal's structure and ground state.", "In a wide-gap oxide of Ti, V, Nb, Ta, Mo or W, the gap in r²SCAN is typically 0 to 15% below the measured edge of absorption, by our tests."], "caution": "Some of these results are doubtful; see the notes after them.", "values": {"net_doping_per_cm3": [1e+18, 1e+19, 1e+20, 1e+21], "seebeck_coefficient_microvolt_per_K": {"300 K": [-726, -528, -328, -122], "600 K": [-771, -573, -374, -174], "900 K": [-809, -611, -412, -214]}, "seebeck_coefficient_with_scattering_by_density_of_states_microvolt_per_K": {"300 K": [-714, -516, -317, -116], "600 K": [-761, -563, -364, -163], "900 K": [-796, -598, -399, -200]}, "seebeck_coefficient_by_axis_microvolt_per_K": {"a": {"300 K": [-735, -537, -338, -136], "600 K": [-787, -589, -390, -192], "900 K": [-826, -628, -430, -232]}, "c": {"300 K": [-721, -522, -323, -113], "600 K": [-760, -562, -363, -160], "900 K": [-796, -597, -399, -200]}}, "conductivity_over_relaxation_time_1e18_per_ohm_m_s": {"300 K": [0.0052, 0.052, 0.51, 4.3], "600 K": [0.0029, 0.029, 0.29, 2.5], "900 K": [0.0019, 0.019, 0.19, 1.7]}, "conductivity_over_relaxation_time_by_axis_1e18_per_ohm_m_s": {"a": {"300 K": [0.0028, 0.028, 0.28, 2.4], "600 K": [0.0018, 0.018, 0.17, 1.6], "900 K": [0.0013, 0.013, 0.12, 1.2]}, "c": {"300 K": [0.0099, 0.099, 0.97, 8.0], "600 K": [0.0052, 0.052, 0.51, 4.3], "900 K": [0.0032, 0.032, 0.32, 2.8]}}, "fermi_level_above_the_conduction_band_bottom_eV": {"300 K": [-0.18, -0.12, -0.06, 0.01], "600 K": [-0.4, -0.28, -0.16, -0.03], "900 K": [-0.64, -0.46, -0.28, -0.09]}, "conductivity_mass_in_electron_masses": {"300 K": [5.4, 5.4, 5.5, 6.6], "600 K": [9.7, 9.7, 9.8, 11], "900 K": [15, 15, 15, 16]}, "seebeck_mass_in_electron_masses": {"300 K": [6.1, 6.1, 5.9, 4.6], "600 K": [4.3, 4.3, 4.2, 3.8], "900 K": [3.8, 3.8, 3.8, 3.6]}, "highest_power_factor_over_relaxation_time_1e10_W_per_m_K2_s": {"300 K": 8.2, "600 K": 7.7, "900 K": 7.9}, "doping_at_that_power_factor_per_cm3": {"300 K": 4e+20, "600 K": 7e+20, "900 K": 1e+21}, "seebeck_coefficient_at_that_power_factor_microvolt_per_K": {"300 K": -196, "600 K": -200, "900 K": -214}, "gap_of_these_bands_eV": 3.12}, "structure": {"cell": {"a": 10.131, "c": 13.934}, "sites": [["Ba", "18e", 0.327, 0, 0.25], ["Mo", "12c", 0, 0, 0.1441], ["O", "18e", 0.8537, 0, 0.25], ["O", "36f", 0.0004, 0.161, 0.4102]], "relaxed_in": "r²SCAN", "starting_structure": "a calculated one from the Alexandria database"}, "ground_state": {"method": "r²SCAN", "program": "dft", "energy_above_hull_meV_per_atom": 8, "magnetic_order": "none"}, "notes_on_the_results": {"notes": ["The electrons are so heavy that they may hop rather than move in bands, which the calculation assumes.", "The bands have a gap of 3.12 eV, against a gap of 3.13 eV without spin–orbit coupling.", "Within 0.3 eV of their bottom, the conduction bands have minima at the zone-boundary point k = (0, 0.5, 1) (3 valleys), at a point near k = (0, 0.62, 0.44) (one valley, 0.10 eV higher), at the zone-boundary point k = (0, 0, 1.5) (one valley, 0.16 eV higher), at the zone-boundary point k = (0, 0, 1.5) (one valley, shared by 2 bands, 0.18 eV higher) and further off at other points. Here k is in the reciprocal axes of the conventional cell. Valleys with a barrier of under 15 meV between them count as one.", "The highest power factor is sought among the dopings of 10¹⁷ to 10²¹ per cm³ that give the coefficient the carriers' own sign, and leave the Fermi level within 0.5 eV of the gap. At 900 K it is still rising at one of those limits."]}, "run_times": {"this_property": ["r²SCAN+SOC single point with band energies, 2 runs (28 atoms, 3×3×3 k-mesh): 21 s (bands at 16 k-points) and 48 s (bands at 54 k-points) on 16 vCPUs (AMD EPYC).", "BoltzTraP2, band interpolation and Boltzmann transport (28 atoms, 26 bands, 38 irreducible k-points): 4 s on 4 vCPUs (AMD EPYC).", "BoltzTraP2, band interpolation and search for valleys (28 atoms, 26 bands, 38 irreducible k-points): 2 s on 4 vCPUs (AMD EPYC).", "Together these used 19 vCPU-minutes."]}}